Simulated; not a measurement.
{"formula": "C2H9AsN4O4S", "space_group": "P-1", "property": "Bader charges", "method": {"name": "r²SCAN+rVV10, with Bader's analysis of the density", "program": "our DFT code", "known_error": "In our tests on over 100 crystals, our DFT code's and VASP's mean charges of an element differed by 0.01 e in the median, and by about 0.3 e at most, in perchlorates, where our DFT code's match a calculation with all the electrons."}, "notes": ["Sites are numbered by element in the order of the structure's list, and are given only where an element's atoms differ by 0.05 e or more.", "A Bader charge is not an oxidation state: in a salt it's usually smaller, and in an alloy it also counts how the atoms share the space.", "Our own script averages the atoms' charges, and gives any maximum of the density on a bond between two like atoms of a non-metal or metalloid to those atoms.", "The remaining notes are on the crystal's structure and ground state.", "In a crystal of molecules, the gap in r²SCAN+rVV10 was typically 35 to 45% narrower than by G₀W₀ in our tests."], "values": {"mean_charges_e": {"C": 1.34, "H": 0.54, "As": 2.82, "O": -1.24, "N": -1.32, "S": -0.06}, "charges_of_unlike_sites_e": {"C1": 1.84, "C2": 0.84, "H1": 0.52, "H2": 0.52, "H3": 0.5, "H4": 0.49, "H5": 0.65, "H6": 0.47, "H7": 0.49, "H8": 0.66, "H9": 0.51}, "mean_basin_volumes_Å3": {"C": 5.9, "H": 2.4, "As": 7.9, "O": 17.1, "N": 16.1, "S": 33.3}}, "structure": {"cell": {"a": 4.761, "b": 8.318, "c": 10.838, "alpha": 91.81, "beta": 88.25, "gamma": 91.73}, "sites": [["C", "2i", 0.097, 0.138, 0.2648], ["C", "2i", 0.1637, 0.6482, 0.6191], ["H", "2i", 0.0175, 0.9001, 0.2857], ["H", "2i", 0.1524, 0.3764, 0.2476], ["H", "2i", 0.0987, 0.4238, 0.6932], ["H", "2i", 0.1432, 0.9647, 0.6033], ["H", "2i", 0.33, 0.5842, 0.9027], ["H", "2i", 0.3333, 0.4345, 0.5681], ["H", "2i", 0.3283, 0.2144, 0.1164], ["H", "2i", 0.2914, 0.2316, 0.8684], ["H", "2i", 0.3555, 0.0107, 0.1457], ["As", "2i", 0.2641, 0.6539, 0.1021], ["O", "2i", 0.0102, 0.2787, 0.8156], ["O", "2i", 0.1712, 0.6396, 0.9497], ["O", "2i", 0.3922, 0.4862, 0.1544], ["O", "2i", 0.4781, 0.1936, 0.8983], ["N", "2i", 0.0084, 0.9868, 0.6765], ["N", "2i", 0.0349, 0.2925, 0.2975], ["N", "2i", 0.1882, 0.4907, 0.6238], ["N", "2i", 0.2768, 0.12, 0.1696], ["S", "2i", 0.3534, 0.7599, 0.5171]], "relaxed_in": "r²SCAN+rVV10", "starting_structure": "a measured one from the Crystallography Open Database"}, "ground_state": {"method": "r²SCAN+rVV10", "program": "our DFT code", "energy_above_hull_meV_per_atom": 94, "magnetic_order": "none"}, "notes_on_the_results": {"notes": ["The basins leave out 3% of the cell, where the density is under 0.001 electrons per bohr³.", "The remaining notes are on the crystal's structure and ground state.", "Its volume ends 5% smaller than in the measured structure from which it began. The calculation leaves out thermal and zero-point expansion."]}, "run_times": {"this_property": ["Our DFT code, r²SCAN+rVV10 single point with Bader charges (42 atoms, 96 k-points): 41 s on 16 vCPUs (Intel Xeon)."]}}